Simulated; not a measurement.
{"formula": "Ni6Si5", "space_group": "P2_1/m", "property": "relaxed structure and formation energy", "method": {"name": "r²SCAN", "program": "dft", "known_error": "On alloys and other crystals with few anions or none in our tests, it missed measured formation enthalpies by 0.05 eV per atom and volumes by 1.5% on average. Its competing phases and elements may have used any of our builds. Put on one zero, their energies agreed within 0.13 meV per atom in nine of ten, but about one magnetic run in fifty ended in another state."}, "notes": ["A learned potential took the relaxation's first steps, and DFT finished it. No distortion of lower symmetry was looked for, except any that an order of spins or orbitals brings, so the crystal may be unstable against one.", "The hull is built from a list of measured and predicted phases of these elements, in the same method. Most of those were relaxed by a learned potential and then loosely by DFT, which in a few left the potential's cell as it was.", "In our tests the cohesive energies of 22 transition metals missed by 0.4 eV per atom on average, and a compound carries its elements' errors in proportion.", "The states at the Fermi level are averaged over about 0.1 eV.", "A label such as Ni1 counts that element's sites, in the structure's order.", "The formation energy is relative to ferromagnetic fcc Ni and diamond Si.", "Our list of phases has no other structure of this formula, so none was compared."], "values": {"formation_energy_eV_per_atom": -0.458, "energy_above_hull_meV_per_atom": 32, "cohesive_energy_eV_per_atom": 5.12, "band_gap_eV": 0.0, "states_at_fermi_level_per_eV_per_atom": 0.16, "unenhanced_sommerfeld_coefficient_mJ_per_K2_per_mol_of_atoms": 0.37, "density_g_per_cm3": 6.22, "volume_Å3_per_atom": 11.96, "magnetic_order": "none", "dimensions_of_bonding": 3, "is_polar": false, "nearest_neighbours_Å": {"Ni–Si": 2.19}, "neighbours": {"Ni1": "5 Si at 2.19 to 2.48 Å and 5 Ni (2 at 2.48, 2 at 2.60 and 1 at 2.66 Å)", "Ni2": "5 Si (1 at 2.20, 2 at 2.32 and 2 at 2.42 Å) and 6 Ni at 2.60 to 2.69 Å", "Ni3 and Ni4": "6 Si at 2.29 to 2.44 Å and 4 Ni at 2.50 to 2.71 Å", "Ni5": "5 Si (4 at 2.24 to 2.30 and 1 at 2.65 Å) and 5 Ni (1 at 2.65, 2 at 2.67 and 2 at 2.71 Å)", "Ni6": "5 Si (4 at 2.29 and 1 at 2.31 Å) and 4 Ni (1 at 2.50, 1 at 2.59 and 2 at 2.67 Å)", "Si1": "6 Ni at 2.24 to 2.37 Å and 2 Si at 2.58 Å", "Si2": "6 Ni at 2.29 to 2.65 Å and 3 Si (1 at 2.60 and 2 at 2.72 Å)", "Si3": "7 Ni at 2.30 to 2.39 Å", "Si4": "6 Ni at 2.19 to 2.32 Å and 1 Si at 2.60 Å", "Si5": "7 Ni at 2.20 to 2.48 Å and 2 Si at 2.72 Å"}, "lowest_mixture_of_other_formulas": [{"formula": "NiSi", "space_group": "Pnma", "share_of_atoms": 0.727, "formation_energy_eV_per_atom": -0.475, "structure_is_from": "the Materials Project"}, {"formula": "Ni2Si", "space_group": "Pnma", "share_of_atoms": 0.273, "formation_energy_eV_per_atom": -0.529, "structure_is_from": "the Materials Project"}], "energy_above_that_mixture_meV_per_atom": 32}, "structure": {"cell": {"a": 5.739, "b": 3.189, "c": 14.397, "beta": 93.23}, "sites": [["Ni", "2e", 0.0051, 0.25, 0.0659], ["Ni", "2e", 0.3523, 0.25, 0.9515], ["Ni", "2e", 0.5145, 0.25, 0.7797], ["Ni", "2e", 0.6884, 0.25, 0.4951], ["Ni", "2e", 0.7922, 0.25, 0.3182], ["Ni", "2e", 0.8345, 0.25, 0.6688], ["Si", "2e", 0.0648, 0.25, 0.4359], ["Si", "2e", 0.1643, 0.25, 0.2168], ["Si", "2e", 0.444, 0.25, 0.6199], ["Si", "2e", 0.725, 0.25, 0.163], ["Si", "2e", 0.7275, 0.25, 0.9277]], "relaxed_in": "r²SCAN", "before_relaxation": {"source": "a guess, made by putting other elements into another crystal's structure, and relaxing or resizing it with learned potentials", "space_group": "P2_1/m", "cell": {"a": 5.686, "b": 3.24, "c": 14.346, "beta": 93.5}, "sites": [["Ni", "2e", 0.0041, 0.25, 0.0647], ["Ni", "2e", 0.3512, 0.25, 0.9518], ["Ni", "2e", 0.5124, 0.25, 0.7798], ["Ni", "2e", 0.6871, 0.25, 0.4949], ["Ni", "2e", 0.7943, 0.25, 0.3174], ["Ni", "2e", 0.8353, 0.25, 0.6689], ["Si", "2e", 0.068, 0.25, 0.437], ["Si", "2e", 0.1653, 0.25, 0.2174], ["Si", "2e", 0.4396, 0.25, 0.619], ["Si", "2e", 0.7226, 0.25, 0.1621], ["Si", "2e", 0.7294, 0.25, 0.9264]]}}, "notes_on_the_results": {"notes": ["The relaxed crystal is itself among the listed phases, one built by analogy with a form of Pt₆Si₅.", "No lower state came from starting with parallel spins."]}, "run_times": {"relaxation_and_ground_state": ["The learned potential PET-OMat, first guess at the structure, which DFT may not use (22 atoms): 12 s on 4 vCPUs (AMD EPYC).", "r²SCAN single point (22 atoms, 40 k-points, spin-polarised): 34 s on 4 vCPUs (AMD EPYC).", "r²SCAN single point, 4 runs (22 atoms): from 9 s (120 k-points, light settings) to 22 s (364 k-points) on 16 vCPUs (AMD EPYC), summing to 65 s.", "r²SCAN relaxation, 2 runs (22 atoms): 22 s (140 k-points, 6 steps) and 35 s (364 k-points, 5 steps) on 16 vCPUs (AMD EPYC).", "r²SCAN single point with band energies (22 atoms, 160 k-points, bands at 260 k-points): 31 s on 16 vCPUs (AMD EPYC).", "Together these used 44 vCPU-minutes."]}}